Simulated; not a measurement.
{"formula": "MgNbF6", "space_group": "C2/m", "property": "infrared spectrum", "method": {"name": "r²SCAN, from the harmonic vibrations at Γ and the Born charges, with those charges from Berry phases, and with the electronic permittivity in HSE06", "program": "dft", "known_error": "In our tests of r²SCAN on 200 measured infrared and Raman lines of 41 crystals, half of the frequencies were within 1.6% and nine in ten within 7%, soft ones worst, but no intensity was compared with a measurement; none of those tests was on a magnet."}, "notes": ["In our tests HSE06's electronic permittivity was 5% below the measured one in MnO, and 7 to 25% below PBEsol+U's in four oxides.", "By symmetry, the optical modes are 5Ag + 4Bg, seen in Raman spectra alone; and 5Au + 7Bu, seen in infrared spectra alone.", "Only a few kinds of bond are examined in naming a mode's motion, so it may also stretch others.", "The lines are at their harmonic, transverse frequencies. Stability away from Γ wasn't calculated. Intensities are areas, averaged over directions and for a mole of the formula as it's written. A relative one has the largest as 100, and is null where symmetry forbids the line. Brackets give the direction of the field that is absorbed. Only the main shares of the kinetic energy are given.", "The remaining notes are on the crystal's structure and ground state.", "r²SCAN can choose the wrong magnetic order, or give one to a crystal that really has none."], "caution": "Some of these results are doubtful; see the notes after them.", "values": {"infrared_active_lines": 12, "strongest_line_cm-1": 554, "its_intensity_km_per_mol": 691, "total_intensity_km_per_mol": 2929, "highest_polar_longitudinal_frequency_cm-1": 696, "lines": [{"frequency_cm-1": 17, "symmetry": "Bg", "relative_intensity": null, "raman_active": true, "kinetic_energy": "F 100%"}, {"frequency_cm-1": 86, "symmetry": "Bg", "relative_intensity": null, "raman_active": true, "kinetic_energy": "F 100%"}, {"frequency_cm-1": 136, "symmetry": "Ag", "relative_intensity": null, "raman_active": true, "kinetic_energy": "F 100%"}, {"frequency_cm-1": 143, "symmetry": "Bu (⊥ b)", "relative_intensity": 8, "raman_active": false, "kinetic_energy": "F 91%"}, {"frequency_cm-1": 147, "symmetry": "Au (∥ b)", "relative_intensity": 5, "raman_active": false, "kinetic_energy": "F 97%"}, {"frequency_cm-1": 176, "symmetry": "Au (∥ b)", "relative_intensity": 4, "raman_active": false, "kinetic_energy": "F 96%"}, {"frequency_cm-1": 210, "symmetry": "Bu (⊥ b)", "relative_intensity": 22, "raman_active": false, "kinetic_energy": "F 62%, Nb 30%"}, {"frequency_cm-1": 220, "symmetry": "Ag", "relative_intensity": null, "raman_active": true, "kinetic_energy": "F 100%"}, {"frequency_cm-1": 229, "symmetry": "Au (∥ b)", "relative_intensity": 25, "raman_active": false, "kinetic_energy": "F 75%, Nb 20%"}, {"frequency_cm-1": 245, "symmetry": "Bu (⊥ b)", "relative_intensity": 23, "raman_active": false, "kinetic_energy": "F 64%, Mg 20%, Nb 16%"}, {"frequency_cm-1": 258, "symmetry": "Ag", "relative_intensity": null, "raman_active": true, "kinetic_energy": "F 100%"}, {"frequency_cm-1": 259, "symmetry": "Bg", "relative_intensity": null, "raman_active": true, "kinetic_energy": "F 100%"}, {"frequency_cm-1": 293, "symmetry": "Bg", "relative_intensity": null, "raman_active": true, "kinetic_energy": "F 100%", "motion": "stretches Nb–F and Mg–F"}, {"frequency_cm-1": 368, "symmetry": "Bu (⊥ b)", "relative_intensity": 21, "raman_active": false, "kinetic_energy": "Mg 79%", "motion": "stretches Mg–F"}, {"frequency_cm-1": 375, "symmetry": "Au (∥ b)", "relative_intensity": 16, "raman_active": false, "kinetic_energy": "Mg 79%, Nb 16%", "motion": "stretches Mg–F"}, {"frequency_cm-1": 399, "symmetry": "Bu (⊥ b)", "relative_intensity": 15, "raman_active": false, "kinetic_energy": "Mg 68%, Nb 17%, F 15%", "motion": "stretches Mg–F"}, {"frequency_cm-1": 419, "symmetry": "Ag", "relative_intensity": null, "raman_active": true, "kinetic_energy": "F 100%", "motion": "stretches Nb–F"}, {"frequency_cm-1": 521, "symmetry": "Bu (⊥ b)", "relative_intensity": 90, "raman_active": false, "kinetic_energy": "F 83%, Nb 16%", "motion": "stretches Nb–F"}, {"frequency_cm-1": 540, "symmetry": "Bu (⊥ b)", "relative_intensity": 95, "raman_active": false, "kinetic_energy": "F 80%, Nb 19%", "motion": "stretches Nb–F"}, {"frequency_cm-1": 554, "symmetry": "Au (∥ b)", "relative_intensity": 100, "raman_active": false, "kinetic_energy": "F 79%, Nb 21%", "motion": "stretches Nb–F"}, {"frequency_cm-1": 657, "symmetry": "Ag", "relative_intensity": null, "raman_active": true, "kinetic_energy": "F 100%", "motion": "stretches Nb–F and Mg–F"}]}, "structure": {"cell": {"a": 9.07, "b": 5.698, "c": 5.331, "beta": 122.88}, "sites": [["Mg", "2a", 0, 0, 0], ["Nb", "2d", 0, 0.5, 0.5], ["F", "4i", 0.252, 0, 0.1492], ["F", "8j", 0.0427, 0.2465, 0.2945]], "relaxed_in": "r²SCAN", "starting_structure": "a calculated one, made by putting other elements into a structure from the Materials Project or the Crystallography Open Database and relaxing it with the learned potential PET-OMat"}, "ground_state": {"method": "r²SCAN", "program": "dft", "energy_above_hull_meV_per_atom": 11, "magnetic_order": "ferromagnetic", "kind_of_order_is_decided_in_this_method": false}, "notes_on_the_results": {"notes": ["The second strongest line, at 540 cm⁻¹, is 95% as strong as the strongest, so a small error could make them change places.", "The Born charges, as means over directions and each element's atoms, are 2.42 for Mg, 4.32 for Nb and −1.12 for F. A line's dipole needn't follow from the mean Born charges, since their principal values run from −2.15 to −0.59 for F.", "The lowest vibration at Γ, at 17 cm⁻¹, is too near zero to tell whether the crystal would distort.", "The remaining notes are on the crystal's structure and ground state.", "The crystal's relaxation began in space group Fm-3m with 8 atoms in the primitive cell, and didn't keep that symmetry.", "The magnetic order is undecided, since the lowest states are too close to rank with confidence.", "Without a U, the gap in r²SCAN of a compound with moments on an open d shell can be several times too narrow."]}, "run_times": {"this_property": ["r²SCAN finite-difference Γ-point phonons with their ground state (8 atoms, 192 k-points, spin-polarised): 94 s on 16 vCPUs (AMD EPYC).", "r²SCAN single point with Berry-phase polarisation, 15 runs (8 atoms, 7×7×7 k-mesh, spin-polarised): 9 to 20 s each on 16 vCPUs (AMD EPYC), summing to 4.1 min.", "HSE06 single point (8 atoms, 4×4×4 k-mesh, spin-polarised): 22 s on 16 vCPUs (AMD EPYC).", "HSE06 DFPT permittivity and Born charges with their ground state (8 atoms, 4×4×4 k-mesh, further k-points of its own for the field's response, spin-polarised): 3.5 min on 16 vCPUs (AMD EPYC).", "Together these used 2.5 vCPU-hours."]}}